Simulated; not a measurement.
{"formula": "KTiS2", "space_group": "R3m", "property": "band gap", "method": {"name": "HSE06, without phonons or spin–orbit coupling", "program": "dft", "known_error": "In our tests on 44 magnetic insulators of 3d metals, HSE06 missed the measured gap, mostly an edge of absorption, by 0.7 eV on average, and was usually too wide."}, "notes": ["The least direct gap is taken within one spin.", "HSE06's band edges were sought on its k-mesh, at points where the ground state's bands lie at or near their edges, and where its own levels pointed to a narrower gap. So a place that symmetry doesn't fix is usually taken from those bands, and is only rough.", "HSE06 can hold up moments and open a false gap in a compound that is really a metal, as many with one d electron or a mixed valence are.", "Coordinates of k are in the reciprocal axes of the conventional cell.", "The remaining notes are on the crystal's structure and ground state.", "A real form can lie above another if it is made at high pressure or temperature. DFT can also misrank two forms, as r²SCAN puts rutile above anatase, and hcp Co above bcc.", "Without a U, r²SCAN can turn an insulating sulfide or selenide with moments into a metal, as r²SCAN did GaV₄S₈ in our tests, though most such metals had no gap in HSE06 either.", "r²SCAN can give a metal moments that are too large, or that the real one lacks, and can choose the wrong order."], "caution": "The crystal's structure or ground state is in some doubt; see the notes after the results.", "structure": {"cell": {"a": 3.639, "c": 22.005}, "sites": [["K", "3a", 0, 0, 0], ["Ti", "3a", 0, 0, 0.1689], ["S", "3a", 0, 0, 0.5646], ["S", "3a", 0, 0, 0.7725]], "relaxed_in": "r²SCAN", "starting_structure": "a calculated one from the Materials Project"}, "values": {"band_gap_eV": 1.68, "gap_type": "between opposite spins", "valence_top_at": "near k = (0.12, 0.04, 1.33)", "conduction_bottom_at": "zone-boundary point k = (0, 0.5, 1)", "least_direct_gap_eV": 1.87, "least_direct_gap_at": "near k = (0.1, 0, 1.38)", "sizes_of_the_largest_moments_within_atomic_spheres_μB": {"Ti": 0.81}}, "ground_state": {"method": "r²SCAN", "program": "dft", "energy_above_hull_meV_per_atom": 48, "band_gap_eV": 0.0, "magnetic_order": "ferromagnetic", "kind_of_order_is_decided_in_this_method": false}, "notes_on_the_results": {"notes": ["The valence top is in the majority spin, and the conduction bottom in the other.", "The structure was relaxed as a metal's, since r²SCAN leaves it no gap.", "The remaining notes are on the crystal's structure and ground state.", "Another structure of this formula, one from the Materials Project in space group R-3m, lies 14 meV per atom below the crystal.", "The magnetic order is undecided, since the lowest states are too close to rank with confidence.", "The Ti ions lie on a symmetry axis and, by a rough count from the net moment, may have their d level partly filled, and no run started from a Jahn–Teller distortion that alternates from ion to ion. So r²SCAN could have missed a gap that needs such a distortion, or an order of the orbitals or charges."]}, "run_times": {"this_property": ["HSE06 single point with band energies, 5 runs (4 atoms, 256 k-points, spin-polarised): from 22 s (bands at 1 k-point) to 49 s (bands at 11 k-points) on 16 vCPUs (AMD EPYC), summing to 3.3 min."]}}